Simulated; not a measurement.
{"material": "amorphous SiO₂/largely crystalline HfO₂ with an oxide layer of 75% B and 25% Hg", "family": "dipole layers between amorphous silica and largely crystalline hafnia", "design": {"dopant": "Hg", "codopant": "B", "share": 75}, "added_cations_1e14_per_cm2": {"B": 5.44, "Hg": 1.81}, "method": "Learned potentials made this structure. NEP89 quenched the two films, and PET-MAD relaxed them, and then, with every mass set to 25 u, melted the middle of the stack at 5000 K, held it at 3200 K for 4.5 ps, cooled it to 1400 K in 9 ps and then to 100 K, and relaxed it. r²SCAN at 500 eV (PAW, Γ point, dipole correction) then relaxed it for up to 12 steps, towards 0.12 eV/Å. Atoms tagged 0 stayed where the potentials put them, and those tagged 2 moved as one body. The undoped stacks' and crystalline oxides' values were calculated beforehand in the DFT code, with the same PAW files. A threshold shift is the vacuum step of a blank, which is the same stack with a layer of HfO₂, less this stack's.", "check_against_measurements": "This method missed its check: for six elements, differences between mean shifts were 0.32 V off, where 0.25 was allowed and predicting no change gives 0.44. That supports a large change's direction, and not its size. The other quantities are unchecked. No measured shift was compared for B. No measured shift was compared for Hg.", "limits": "There is no silicon channel, gate metal or fixed charge, and the layer was put at the interface by hand. The potentials have no explicit long-range electrostatics. PET-MAD's energies favour large dipoles more than r²SCAN's do, so it probably exaggerates differences between layers. The slab's free faces can set its gap. The melt's height is fixed by an assumed volume for each oxide, which the added thickness mostly repeats.", "note": "This is one small glass. Its step scatters from glass to glass by 0.6 to 1.2 V, depending on the layer, so only the mean of many is a prediction. A state's shares are as the DFT code divides it among the atoms, and another division would give other shares.", "zero_of_the_shifts": "The blank only adds HfO₂ to HfO₂, which should shift nothing, yet its vacuum step lies 0.26 ± 0.05 V from that of the stack with no layer, for an unknown cause. So the zero of these shifts is unsure by about that much, and those from the blank were mostly more negative than the measured ones.", "threshold_shift_of_all_cells_V": {"mean": -0.563, "standard_error": 0.1, "cells": 96, "mean_from_the_stack_with_no_layer": -0.303}, "r2SCAN": {"vacuum_step_hafnia_less_silica_eV": -0.765, "slab_gap_eV": 1.742, "highest_filled_state_shares": {"O": 0.95, "Si": 0.0, "Hf": 0.05, "B": 0.0, "Hg": 0.0}, "lowest_empty_state_shares": {"O": 0.48, "Si": 0.01, "Hf": 0.04, "B": 0.02, "Hg": 0.45}, "threshold_shift_V": -0.93, "largest_force_left_eV_per_angstrom": 1.18, "dopants": {"B": {"effective_coordination_number": 2.95, "oxygen_bond_angstrom": 1.371, "share_of_its_oxygens_on_Si": 0.22, "share_of_its_oxygens_on_Hf": 0.78}, "Hg": {"effective_coordination_number": 3.0, "oxygen_bond_angstrom": 2.194, "share_of_its_oxygens_on_Si": 0.29, "share_of_its_oxygens_on_Hf": 0.86}}, "Si_O_Si_bridges": 43, "oxygens_on_one_Si": 10, "O_O_bonds": 0}, "structure_from_the_learned_potentials": {"cell_angstrom": [10.5, 10.5, 29.0], "elements": "O O O O O Si Si O O O O O O O Si O O Si O O O Si Si Si Si O O Si O O O Si O Si O O O O O O O Si O O O Si O Si O O Si Si O O Si O Si O O Si Si O O O Si O Si O O Si O Si O O O O Hf Hf O Hf Hf O O O O O O O O Hf O O Hf Hf O Hf O Hf Hf O O O Hf O Hf Hf O Hf O Hf O O O O Hf O Hf Hf O Hf O Hf O Hf O O O O O O O O O O O O O O O Hf Hf Hf O O B O B O O B O B Hg O O B B O O O O Hg O", "tags": "0001000011000001111000010111010011111001001001101011111011010011100111102112122122111112222121222111112112221121221212221112111222121122212121121111111111111111111", "positions_angstrom": [[8.595, 2.858, 5.368], [7.49, 2.323, 7.679], [4.572, 2.184, 7.963], [3.668, 5.974, 14.157], [8.938, 7.068, 8.62], [7.246, 3.088, 6.27], [4.482, 1.883, 6.374], [7.182, 4.684, 6.552], [7.583, 5.395, 10.763], [5.094, 0.269, 9.478], [0.291, 10.341, 8.033], [3.583, 8.041, 5.916], [9.866, 8.601, 6.327], [5.073, 6.066, 6.481], [10.054, 2.414, 5.971], [0.045, 4.758, 12.297], [2.047, 6.461, 12.166], [5.079, 1.907, 9.483], [3.898, 2.226, 10.508], [5.875, 2.416, 5.69], [7.478, 7.368, 6.518], [3.532, 6.531, 6.52], [8.811, 2.454, 8.601], [2.542, 6.988, 13.625], [6.568, 6.095, 7.055], [8.795, 3.667, 9.612], [2.803, 9.754, 10.661], [3.336, 3.568, 11.171], [2.935, 6.519, 8.041], [3.4, 4.739, 10.034], [10.207, 0.818, 5.633], [3.209, 9.513, 6.504], [1.836, 3.15, 11.576], [10.106, 8.759, 11.76], [0.968, 9.313, 12.429], [3.135, 0.433, 13.015], [8.961, 1.131, 9.51], [2.65, 5.409, 5.707], [6.499, 6.269, 8.676], [6.317, 2.882, 10.005], [4.184, 0.282, 6.129], [2.167, 3.931, 6.248], [1.037, 5.696, 9.854], [8.343, 9.506, 8.145], [10.048, 2.59, 7.581], [7.702, 6.652, 9.7], [4.251, 4.03, 12.409], [9.527, 10.202, 9.043], [7.334, 7.967, 10.56], [0.786, 3.398, 5.544], [4.588, 4.683, 13.847], [2.515, 9.684, 12.253], [10.026, 9.409, 10.299], [4.816, 8.321, 10.103], [0.68, 5.976, 11.434], [2.064, 4.099, 7.882], [3.961, 9.572, 9.54], [3.224, 8.484, 13.261], [1.741, 9.798, 5.909], [0.725, 3.329, 12.747], [8.673, 8.107, 7.351], [3.147, 9.31, 8.106], [10.103, 7.16, 11.492], [5.554, 6.872, 12.148], [5.903, 8.248, 11.327], [3.262, 2.797, 5.843], [2.335, 5.307, 8.953], [5.982, 9.484, 12.363], [7.895, 3.071, 12.09], [7.565, 3.763, 10.678], [8.917, 9.135, 12.704], [0.245, 10.005, 6.443], [3.808, 2.865, 23.565], [7.7, 2.752, 19.586], [5.643, 5.376, 18.919], [1.366, 2.864, 23.626], [2.177, 9.576, 17.041], [2.515, 4.614, 23.2], [9.016, 8.114, 21.611], [5.968, 9.745, 18.332], [10.427, 6.363, 22.101], [9.056, 9.869, 23.561], [5.577, 1.318, 18.019], [10.301, 2.96, 19.799], [8.296, 8.899, 15.638], [10.137, 9.881, 19.971], [7.716, 9.922, 19.17], [9.056, 2.868, 23.564], [6.614, 2.866, 23.618], [2.514, 1.114, 23.199], [6.295, 1.116, 21.8], [10.116, 6.43, 20.03], [7.761, 4.615, 23.192], [1.484, 3.72, 18.458], [1.366, 9.862, 23.624], [10.429, 2.866, 22.095], [9.018, 1.122, 21.608], [7.455, 9.555, 13.898], [8.963, 1.118, 19.462], [9.408, 1.217, 17.573], [9.272, 6.601, 15.65], [0.894, 2.294, 16.943], [2.515, 8.113, 23.201], [9.268, 7.91, 17.544], [8.961, 4.693, 19.346], [5.177, 6.366, 22.091], [6.291, 4.616, 21.802], [7.762, 8.115, 23.193], [1.988, 4.713, 16.628], [2.642, 2.88, 15.767], [3.768, 1.116, 21.614], [7.654, 6.503, 19.483], [6.615, 6.366, 23.617], [3.808, 9.868, 23.571], [6.147, 3.382, 18.453], [3.766, 8.12, 21.614], [9.136, 8.118, 19.478], [7.764, 1.116, 23.191], [1.043, 1.115, 21.81], [10.43, 9.863, 22.094], [4.973, 10.089, 19.927], [3.814, 1.41, 19.38], [2.521, 2.96, 20.267], [5.177, 2.866, 22.092], [2.58, 5.15, 19.512], [3.306, 2.783, 17.831], [10.393, 4.955, 17.963], [1.041, 4.616, 21.814], [1.368, 6.363, 23.632], [3.811, 6.366, 23.568], [7.748, 4.39, 17.753], [6.616, 9.866, 23.619], [3.873, 8.988, 16.131], [5.092, 2.935, 20.072], [9.013, 4.622, 21.609], [3.764, 4.62, 21.611], [9.056, 6.365, 23.573], [0.554, 10.497, 16.378], [1.043, 8.11, 21.812], [4.19, 10.194, 14.598], [5.177, 9.867, 22.096], [0.739, 6.314, 16.516], [8.07, 1.108, 13.422], [6.293, 8.117, 21.802], [6.178, 6.654, 13.359], [6.789, 7.592, 14.057], [2.982, 4.268, 20.401], [10.048, 2.21, 12.687], [2.586, 0.05, 18.655], [8.676, 2.085, 12.722], [1.409, 7.051, 14.744], [6.382, 6.522, 18.868], [6.951, 2.337, 15.187], [5.989, 7.738, 18.355], [6.104, 5.323, 13.849], [8.865, 7.843, 16.223], [0.114, 1.15, 16.92], [6.046, 0.25, 14.994], [1.454, 3.298, 14.178], [4.423, 3.56, 14.994], [3.102, 0.912, 15.692], [8.035, 4.745, 15.457], [1.494, 7.783, 17.502]]}, "structure_after_r2SCAN": {"cell_angstrom": [10.5, 10.5, 29.0], "elements": "O O O O O Si Si O O O O O O O Si O O Si O O O Si Si Si Si O O Si O O O Si O Si O O O O O O O Si O O O Si O Si O O Si Si O O Si O Si O O Si Si O O O Si O Si O O Si O Si O O O O Hf Hf O Hf Hf O O O O O O O O Hf O O Hf Hf O Hf O Hf Hf O O O Hf O Hf Hf O Hf O Hf O O O O Hf O Hf Hf O Hf O Hf O Hf O O O O O O O O O O O O O O O Hf Hf Hf O O B O B O O B O B Hg O O B B O O O O Hg O", "tags": "0001000011000001111000010111010011111001001001101011111011010011100111102112122122111112222121222111112112221121221212221112111222121122212121121111111111111111111", "positions_angstrom": [[8.595, 2.858, 5.368], [7.49, 2.323, 7.679], [4.572, 2.184, 7.963], [3.524, 6.041, 14.17], [8.938, 7.068, 8.62], [7.246, 3.088, 6.27], [4.482, 1.883, 6.374], [7.182, 4.684, 6.552], [7.58, 5.431, 10.758], [5.082, 0.28, 9.497], [0.291, 10.341, 8.033], [3.583, 8.041, 5.916], [9.866, 8.601, 6.327], [5.073, 6.066, 6.481], [10.054, 2.414, 5.971], [-0.053, 4.843, 12.119], [1.973, 6.581, 12.175], [5.05, 1.917, 9.48], [3.874, 2.21, 10.528], [5.875, 2.416, 5.69], [7.478, 7.368, 6.518], [3.532, 6.531, 6.52], [8.811, 2.454, 8.601], [2.435, 7.123, 13.631], [6.568, 6.095, 7.055], [8.773, 3.651, 9.644], [2.841, 9.705, 10.661], [3.209, 3.52, 11.143], [2.935, 6.519, 8.041], [3.356, 4.72, 10.062], [10.207, 0.818, 5.633], [3.209, 9.513, 6.504], [1.679, 3.092, 11.426], [10.05, 8.892, 11.819], [0.939, 9.432, 12.448], [3.068, 0.566, 12.927], [8.949, 1.131, 9.506], [2.65, 5.409, 5.707], [6.499, 6.269, 8.676], [6.27, 2.917, 10.003], [4.184, 0.282, 6.129], [2.167, 3.931, 6.248], [1.045, 5.813, 9.831], [8.343, 9.506, 8.145], [10.048, 2.59, 7.581], [7.711, 6.66, 9.672], [4.021, 4.003, 12.456], [9.527, 10.202, 9.043], [7.374, 7.978, 10.54], [0.786, 3.398, 5.544], [4.412, 4.762, 13.798], [2.485, 9.772, 12.221], [9.993, 9.458, 10.337], [4.854, 8.314, 9.992], [0.626, 6.114, 11.383], [2.064, 4.099, 7.882], [3.973, 9.567, 9.501], [3.182, 8.617, 13.33], [1.741, 9.798, 5.909], [0.592, 3.425, 12.583], [8.673, 8.107, 7.351], [3.147, 9.31, 8.106], [10.045, 7.288, 11.569], [5.513, 6.928, 12.076], [5.916, 8.258, 11.207], [3.262, 2.797, 5.843], [2.335, 5.307, 8.953], [5.999, 9.496, 12.225], [7.73, 3.182, 12.128], [7.507, 3.809, 10.646], [8.875, 9.4, 12.755], [0.245, 10.005, 6.443], [3.121, 3.336, 23.325], [7.098, 3.27, 19.152], [5.026, 5.74, 18.383], [0.679, 3.335, 23.386], [1.74, 10.088, 17.06], [1.829, 5.084, 22.96], [8.329, 8.584, 21.371], [5.201, 10.096, 17.996], [9.74, 6.834, 21.861], [8.37, 10.34, 23.321], [4.977, 1.708, 17.734], [9.68, 3.438, 19.571], [7.935, 9.265, 15.613], [9.432, 10.327, 19.734], [7.058, 10.319, 18.796], [8.369, 3.339, 23.324], [5.928, 3.337, 23.378], [1.828, 1.584, 22.959], [5.608, 1.587, 21.56], [9.406, 6.865, 19.794], [7.075, 5.086, 22.952], [0.864, 4.049, 18.281], [0.679, 10.333, 23.384], [9.742, 3.336, 21.855], [8.331, 1.593, 21.368], [7.276, 9.685, 13.822], [8.251, 1.48, 19.201], [8.924, 1.594, 17.377], [9.19, 7.216, 15.411], [0.425, 2.618, 16.689], [1.828, 8.583, 22.961], [9.079, 8.32, 17.434], [8.401, 5.101, 19.087], [4.49, 6.837, 21.851], [5.604, 5.087, 21.561], [7.075, 8.586, 22.953], [1.516, 5.005, 16.431], [2.216, 3.158, 15.735], [3.081, 1.587, 21.374], [7.052, 6.804, 19.024], [5.928, 6.837, 23.377], [3.121, 10.339, 23.331], [5.453, 3.739, 18.137], [3.08, 8.59, 21.374], [8.427, 8.588, 19.278], [7.078, 1.587, 22.951], [0.357, 1.586, 21.57], [9.744, 10.334, 21.854], [4.273, 10.499, 19.637], [3.218, 1.802, 19.249], [1.888, 3.411, 20.069], [4.491, 3.336, 21.852], [1.929, 5.571, 19.232], [2.822, 3.191, 17.688], [9.857, 5.368, 17.724], [0.355, 5.087, 21.574], [0.681, 6.834, 23.392], [3.124, 6.837, 23.328], [7.162, 4.59, 17.114], [5.929, 10.337, 23.379], [3.747, 9.603, 16.568], [4.47, 3.378, 19.807], [8.326, 5.092, 21.369], [3.077, 5.09, 21.371], [8.37, 6.836, 23.332], [0.068, 10.792, 16.23], [0.356, 8.581, 21.572], [3.842, 10.381, 14.682], [4.49, 10.337, 21.855], [0.453, 6.736, 16.471], [7.893, 1.488, 13.76], [5.606, 8.588, 21.562], [6.089, 6.659, 13.272], [6.716, 7.546, 14.074], [2.325, 4.729, 20.174], [9.886, 2.324, 12.703], [1.667, 0.702, 18.638], [8.533, 2.324, 12.844], [1.316, 7.366, 14.722], [5.768, 6.868, 18.461], [6.238, 2.534, 14.701], [5.4, 8.113, 18.075], [5.94, 5.326, 13.733], [8.714, 8.313, 16.123], [-0.381, 1.471, 16.73], [5.715, 0.253, 14.789], [1.373, 3.534, 13.968], [4.382, 3.659, 15.022], [2.616, 1.149, 15.574], [7.33, 5.887, 15.631], [1.271, 8.23, 17.375]]}, "run_times": ["melt and quench of 2 cells with the learned potential PET-MAD, 64 runs (163 atoms): 2,008 to 6,392 s each on 4 vCPUs (AMD EPYC, Intel Xeon).", "r²SCAN relaxation, 120 runs (163 atoms): 135 to 1,587 s each on 16 vCPUs (AMD EPYC, Intel Xeon).", "HSE06 single point, 3 runs (163 atoms): 745 to 1,022 s each on 16 vCPUs (Intel Xeon)."]}